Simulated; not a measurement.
{"formula": "AlCrW2O8", "space_group": "P2/c", "property": "band gap", "method": {"name": "HSE06, without phonons or spin–orbit coupling", "program": "dft", "known_error": "In our tests on 44 magnetic insulators of 3d metals, HSE06 missed the measured gap, mostly an edge of absorption, by 0.7 eV on average, and was usually too wide."}, "notes": ["Those differ slightly, which adds to the error of any difference between the runs, and can by itself fail a check.", "Whether the gap is direct is judged in the zone of the magnetic cell, which is twice as large as the crystal's primitive cell and folds its bands.", "Spin–orbit coupling, which is left out, may change this gap.", "An atomic sphere holds only a third to three quarters of a 4d or 5d ion's spin.", "The remaining notes are on the crystal's structure and ground state.", "The gap in r²SCAN+U may be too narrow, but a U on Mo or W can also open a gap in a crystal that is really a metal.", "The magnetic orders were compared without spin–orbit coupling, which is strong on W, and can change which is lowest.", "r²SCAN+U can choose the wrong magnetic order, or give one to a crystal that really has none."], "caution": "Some of these results are doubtful; see the notes after them.", "structure": {"cell": {"a": 4.989, "b": 5.464, "c": 10.265, "beta": 118.2}, "sites": [["Al", "2e", 0, 0.15, 0.25], ["Cr", "2f", 0.5, 0.8594, 0.25], ["W", "4g", 0.2602, 0.338, 0.0032], ["O", "4g", 0.2025, 0.384, 0.6101], ["O", "4g", 0.2095, 0.1169, 0.138], ["O", "4g", 0.2688, 0.1227, 0.8643], ["O", "4g", 0.2951, 0.3716, 0.3778]], "relaxed_in": "r²SCAN+U (U = 1 eV on Cr and 3 eV on W)", "starting_structure": "a calculated one from the Materials Project"}, "values": {"band_gap_eV": 1.4, "gap_type": "indirect, but nearly direct", "least_direct_gap_eV": 1.42, "band_gap_with_spin_orbit_eV": null, "sizes_of_the_largest_moments_within_atomic_spheres_μB": {"Cr": 2.47, "W": 0.36}}, "ground_state": {"method": "r²SCAN+U", "program": "dft", "energy_above_hull_meV_per_atom": 48, "band_gap_eV": 1.42, "band_gap_with_spin_orbit_eV": 1.41, "magnetic_order": "antiferromagnetic"}, "notes_on_the_results": {"notes": ["HSE06 can hold up moments and open a false gap in a compound of a 4d or 5d metal that is really a metal, as many ruthenates and molybdates are.", "HSE06 with spin–orbit coupling isn't set up here for magnets. The change that the coupling makes in r²SCAN+U would leave a gap of 1.39 eV, but what it does to this partly filled shell there needn't hold in HSE06.", "The remaining notes are on the crystal's structure and ground state.", "A U works against bonds between atoms of Mo or W, and favours moments in their place: in our tests with r²SCAN, it removed the pairs of MoO₂'s measured structure, and took the real La₂Mo₂O₇ from 9 to 67 meV per atom above the hull. Here such atoms have moments and lie near enough to bond, so those moments, the structure and any gap may be false, and the crystal may seem more stable than it is."]}, "run_times": {"this_property": ["HSE06 single point with band energies (48 atoms, 20 k-points, bands at 8 k-points, spin-polarised): 3.4 min on 32 vCPUs (AMD EPYC).", "PBEsol+U single point, 2 runs (48 atoms, 6 k-points, spin-polarised): 27 to 31 s each on 4 vCPUs (AMD EPYC).", "PBEsol+U search for the lowest filling of the orbitals (48 atoms, 6 k-points, spin-polarised, light settings): 3.5 min on 4 vCPUs (AMD EPYC).", "HSE06 single point with band energies (48 atoms, 20 k-points, bands at 8 k-points, spin-polarised): 17 min on 32 vCPUs (AMD EPYC).", "Together these used 11 vCPU-hours."]}}